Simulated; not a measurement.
{"formula": "CeYSe2", "space_group": "R-3m", "property": "band gap", "method": {"name": "HSE06, without phonons or spin–orbit coupling", "program": "dft", "known_error": "In our tests HSE06 left no gap in two magnets that are measured to have one of about 1 eV or more."}, "notes": ["The calculation keeps the crystal's symmetry, so it could miss a gap that needs orbitals or charges to order, or atoms to pair.", "The remaining notes are on the crystal's structure and ground state.", "r²SCAN leaves the 4f electron of trivalent Ce at the Fermi level, which can make an insulator a metal. A partly filled 4f shell has several states in r²SCAN, and a calculation can end in one that is up to 0.1 eV per atom above the lowest.", "r²SCAN+rVV10 can give a metal moments that are too large, or that the real one lacks, and can choose the wrong order."], "caution": "The crystal's structure or ground state is in some doubt; see the notes after the results.", "values": {"band_gap_eV": 0.0}, "structure": {"cell": {"a": 4.112, "c": 20.705}, "sites": [["Ce", "3a", 0, 0, 0], ["Y", "3b", 0, 0, 0.5], ["Se", "6c", 0, 0, 0.2448]], "relaxed_in": "r²SCAN+rVV10", "starting_structure": "a calculated one from the Alexandria database"}, "ground_state": {"method": "r²SCAN+rVV10", "program": "dft", "energy_above_hull_meV_per_atom": 0, "band_gap_eV": 0.0, "magnetic_order": "antiferromagnetic"}, "notes_on_the_results": {"notes": ["The remaining notes are on the crystal's structure and ground state.", "A distortion to a lower symmetry strains the crystal by up to 0.6%, which is averaged out in the structure that is given."]}, "run_times": {"this_property": ["HSE06 single point with band energies, 2 runs (8 atoms, 98 k-points, bands at 10 k-points, spin-polarised): 32 to 47 min each on 16 vCPUs (Intel Xeon).", "PBEsol+U single point, 2 runs (8 atoms, 12 k-points, spin-polarised): 11 to 70 s each on 4 vCPUs (Intel Xeon).", "PBEsol+U search for the lowest filling of the orbitals (8 atoms, 12 k-points, spin-polarised, light settings): 16 s on 4 vCPUs (Intel Xeon).", "Together these used 21 vCPU-hours."]}}